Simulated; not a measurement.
{"formula": "C11H6N2O", "space_group": "P2_1/c", "property": "relaxed structure and formation energy", "method": {"name": "r²SCAN+rVV10", "program": "dft", "known_error": "On molecular and organic crystals with hydrogen in our tests, none with a Hubbard U, it put 14 formation energies 0.1 eV per atom below their measured enthalpies, and made volumes 5% too small, on average. Its competing phases and elements may have used any of our builds. Put on one zero, their energies agreed within 0.13 meV per atom in nine of ten, but about one magnetic run in fifty ended in another state."}, "notes": ["The hull is built from a list of measured and predicted phases of these elements, in the same method. Most of those were relaxed by a learned potential and then loosely by DFT, which in a few left the potential's cell as it was.", "The formation energy leaves out zero-point energy, which matters with so much hydrogen.", "The cohesive energy is relative to free atoms, and not to free molecules.", "An organic compound can lie far above the hull and still keep, since its bonds change only over high barriers.", "The groups are judged by their atoms' distances, and leave out bonds to metals.", "A label such as C1 counts that element's sites, in the structure's order.", "The formation energy is relative to graphite, H₂ molecules, O₂ molecules and N₂ molecules.", "Our list of phases has no other structure of this formula, so none was compared.", "In a crystal of molecules, the gap in r²SCAN+rVV10 was typically 35 to 45% narrower than by G₀W₀ in our tests."], "values": {"formation_energy_eV_per_atom": 0.167, "energy_above_hull_meV_per_atom": 441, "cohesive_energy_eV_per_atom": 5.4, "band_gap_eV": 2.96, "gap_is_direct": false, "least_direct_gap_eV": 2.98, "density_g_per_cm3": 1.39, "volume_Å3_per_atom": 10.92, "magnetic_order": "none", "covalent_groups_of_non_metals_per_formula_unit": {"C11H6N2O": 1}, "dimensions_of_bonding": 0, "is_polar": false, "nearest_neighbours_Å": {"C–H": 1.07, "C–N": 1.16, "C–C": 1.2, "C–O": 1.34}, "neighbours": {"C1": "2 H at 1.09 and 1.10 Å (109° apart), 1 C at 1.44 Å and 1 O at 1.45 Å (C–C–O 107°)", "C2 and C7": "3 C at 1.39 to 1.42 Å", "C3 and C6": "1 N at 1.16 Å and 1 C at 1.41 to 1.42 Å (N–C–C 178 to 180°)", "C4": "1 O at 1.34 Å and 2 C at 1.40 and 1.41 Å", "C5": "2 C at 1.20 and 1.44 Å (178° apart)", "C8": "1 H at 1.07 Å and 1 C at 1.20 Å", "C9, C10 and C11": "1 H at 1.08 Å and 2 C at 1.39 to 1.40 Å (C–C–C 119 to 122°)", "H1, H2, H3, H4, H5 and H6": "1 C at 1.07 to 1.10 Å", "O": "2 C at 1.34 and 1.45 Å (118° apart)", "N1 and N2": "1 C at 1.16 Å"}, "lowest_mixture_of_other_formulas": [{"formula": "C", "share_of_atoms": 0.525}, {"formula": "NH4CH2O2N", "space_group": "Ibam", "share_of_atoms": 0.275, "formation_energy_eV_per_atom": -0.731, "structure_is_from": "the Materials Project"}, {"formula": "NH3", "space_group": "P2_13", "share_of_atoms": 0.2, "formation_energy_eV_per_atom": -0.365, "structure_is_from": "the Materials Project"}], "energy_above_that_mixture_meV_per_atom": 441}, "structure": {"cell": {"a": 3.817, "b": 6.823, "c": 33.663, "beta": 94.78}, "sites": [["C", "4e", 0.0555, 0.1872, 0.0517], ["C", "4e", 0.0622, 0.5073, 0.1389], ["C", "4e", 0.1061, 0.6776, 0.2026], ["C", "4e", 0.1239, 0.1586, 0.6156], ["C", "4e", 0.1259, 0.7283, 0.4868], ["C", "4e", 0.1212, 0.1682, 0.3791], ["C", "4e", 0.1828, 0.5105, 0.1797], ["C", "4e", 0.2858, 0.7341, 0.0181], ["C", "4e", 0.3121, 0.1839, 0.1332], ["C", "4e", 0.3681, 0.1477, 0.6969], ["C", "4e", 0.4322, 0.1912, 0.1732], ["H", "4e", 0.0417, 0.5515, 0.4357], ["H", "4e", 0.3385, 0.174, 0.0493], ["H", "4e", 0.3675, 0.0559, 0.1159], ["H", "4e", 0.4316, 0.7031, 0.0458], ["H", "4e", 0.4198, 0.5683, 0.3136], ["H", "4e", 0.4597, 0.1437, 0.7281], ["O", "4e", 0.0108, 0.6494, 0.9224], ["N", "4e", 0.037, 0.6843, 0.7204], ["N", "4e", 0.2706, 0.3003, 0.3939]], "relaxed_in": "r²SCAN+rVV10", "before_relaxation": {"source": "a measured one from the Crystallography Open Database", "space_group": "P2_1/c", "cell": {"a": 4.014, "b": 6.833, "c": 34.034, "beta": 96}, "sites": [["C", "4e", 0.0482, 0.1952, 0.0527], ["C", "4e", 0.0512, 0.5067, 0.1395], ["C", "4e", 0.0972, 0.6805, 0.2023], ["C", "4e", 0.1162, 0.1552, 0.6166], ["C", "4e", 0.1396, 0.7349, 0.4851], ["C", "4e", 0.1429, 0.1647, 0.3784], ["C", "4e", 0.175, 0.5137, 0.1795], ["C", "4e", 0.2971, 0.7338, 0.0155], ["C", "4e", 0.3094, 0.1927, 0.134], ["C", "4e", 0.3656, 0.1387, 0.6965], ["C", "4e", 0.4298, 0.2033, 0.1733], ["H", "4e", 0.0199, 0.5678, 0.4368], ["H", "4e", 0.2911, 0.1905, 0.0499], ["H", "4e", 0.358, 0.0818, 0.1188], ["H", "4e", 0.4245, 0.7086, 0.0401], ["H", "4e", 0.4387, 0.5984, 0.3152], ["H", "4e", 0.4506, 0.1345, 0.7236], ["O", "4e", 0.0235, 0.6489, 0.9211], ["N", "4e", 0.0307, 0.6865, 0.72], ["N", "4e", 0.2938, 0.2927, 0.3925]]}}, "measured": ["Measured at 153 K: a = 4.014 Å, b = 6.833 Å, c = 34.034 Å and β = 96.00° (Jan et al., Acta Crystallographica E, 2013; COD 2238184). The relaxed volume is 5.9% smaller. In the measured cell, the relaxed fractional coordinates put every atom but H within 0.13 Å of its measured place, and every H within 0.23 Å. A measured place of H is often rough, above all where it was found with X-rays, which hardly see H and put it too near the atom that it is bonded to. One C atom's nearest C in the measured crystal lies at 1.17 Å, and in the relaxed one those two lie 1.20 Å apart. Either the calculation or the measurement may be at fault, since published coordinates are often much less sure than the cell."], "notes_on_the_results": {"notes": ["DFT reaches this structure both by itself and after a learned potential has taken the relaxation's first steps. No distortion of lower symmetry was looked for, except any that an order of spins or orbitals brings, so the crystal may be unstable against one.", "Its volume ends 6% smaller than in the measured structure from which it began. The calculation leaves out thermal and zero-point expansion.", "The strongest bonds, judged by their lengths, form separate C₁₁H₆ON₂ groups, and the shortest contact between those is H–N at 2.27 Å. Between atoms other than H it is C–N at 3.23 Å.", "No moments survive from a start with parallel spins.", "The band gap is indirect, from the zone-boundary point k = (0.5, 0.5, −0.5) to the zone-boundary point k = (0, 0.5, 0). The least direct gap lies at the zone-boundary point k = (0.5, 0.5, 0). Here k is in the reciprocal axes of the conventional cell."]}, "run_times": {"relaxation_and_ground_state": ["The learned potential PET-MAD, first guess at the structure, which DFT may not use (80 atoms): 40 s on 4 vCPUs (AMD EPYC).", "r²SCAN+rVV10 single point, 2 runs (80 atoms, 18 k-points, spin-polarised): 21 s each on 16 vCPUs (AMD EPYC).", "r²SCAN+rVV10 relaxation, 5 runs (80 atoms): from 11 s (48 k-points, 2 steps) to 84 s (18 k-points, 15 steps) on 16 vCPUs, summing to 3.4 min.", "r²SCAN+rVV10 single point with band energies, 6 runs (80 atoms, 18 k-points): from 13 s (bands at 8 k-points) to 49 s (bands at 41 k-points) on 16 vCPUs, summing to 2.4 min.", "Together these used 1.8 vCPU-hours."]}}